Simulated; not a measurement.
{"formula": "La2Y3Si4", "space_group": "P2_1/c", "property": "orbital make-up of the electronic states", "method": {"name": "r²SCAN, with Löwdin's projections of the states", "program": "our DFT code", "known_error": "In our tests on 61 crystals, our DFT code and VASP agreed within 0.05 eV on a centre and 1 point on a share nine times in ten, but another choice of orbitals often changes a share by 10 to 60% of itself, and typically moves a centre by 0.1 eV, or by 0.3 for an early metal's d and 0.7 for a metal's p."}, "notes": ["Our DFT code projects the states on free atoms' orbitals, made orthogonal by Löwdin's method, and our own script averages over energy, so counts and shares are approximate.", "A shell's centre is the mean energy of the middle 80% of its filled states, over all its element's atoms, and its marks are the means around their 10% and 90% points. Its count includes its share of the bonds, so a formally empty shell has one too.", "Energies are from the Fermi level, and states are counted down to −12 eV, or −17 for La 5d, Y 4d and Si 3p. A shell may have gaps between its marks, so its centre is a mean and needn't be a level. Weight in a distant band can pull a mark far out, and the centre too.", "Densities of states are of both spins, and are converged to about 5%, except beside narrow peaks and in dips. Those at the Fermi level are averaged over about 0.1 eV, so beside a steep edge they take in its tail.", "The rest of the states lies in shells that aren't named, such as most elements' outer s, or in no orbital, as between the atoms. Most metals' empty p shells aren't projected on, so their neighbours' counts and shares take in part of that weight.", "The d shells of La and Y are wide enough to take in part of the neighbours' states, so their weight in the filled states and at the Fermi level can be too high.", "The f shell of La is empty in the free atom, so its count is mixed in from other states, and its weight in the filled states and at the Fermi level depends much on the projection."], "caution": "The crystal's structure or ground state is in some doubt; see the notes after the results.", "structure": {"cell": {"a": 7.834, "b": 7.899, "c": 7.604, "beta": 106.78}, "sites": [["La", "4e", 0.302, 0.1761, 0.4176], ["Y", "2a", 0, 0, 0], ["Y", "4e", 0.2542, 0.6791, 0.2448], ["Si", "4e", 0.0054, 0.1201, 0.6255], ["Si", "4e", 0.4215, 0.5306, 0.6185]], "relaxed_in": "r²SCAN", "starting_structure": "a calculated one from the Alexandria database"}, "values": {"filled_shells": {"La 5d": {"electrons_per_atom": 2.2, "centre_eV": -2.0, "lower_mark_eV": -6.2, "upper_mark_eV": -0.2}, "La 4f": {"electrons_per_atom": 0.1, "centre_eV": -1.55, "lower_mark_eV": -4.4, "upper_mark_eV": -0.2}, "Y 4d": {"electrons_per_atom": 2.0, "centre_eV": -2.06, "lower_mark_eV": -6.4, "upper_mark_eV": -0.2}, "Si 3p": {"electrons_per_atom": 3.0, "centre_eV": -2.22, "lower_mark_eV": -4.2, "upper_mark_eV": -1.1}}, "states_at_the_fermi_level_per_eV_per_atom": 0.67, "mean_states_per_eV_per_atom_in_ranges_from_the_fermi_level": {"−1.5 to 0 eV": 0.58, "−0.3 to 0 eV": 0.74, "0 to 0.3 eV": 0.88, "0 to 1.5 eV": 0.66}, "shares_at_the_fermi_level_percent": {"Y 4d": 48, "La 5d": 30, "Si 3p": 12, "La 4f": 3, "the rest": 7}, "states_at_the_fermi_level_per_eV_per_atom_of_its_element": {"La 5d": 0.91, "La 4f": 0.079, "Y 4d": 0.95, "Si 3p": 0.18}}, "ground_state": {"method": "r²SCAN", "program": "our DFT code", "energy_above_hull_meV_per_atom": 0, "magnetic_order": "ferromagnetic", "kind_of_order_is_decided_in_this_method": false}, "notes_on_the_results": {"notes": ["Within 1.5 eV of the Fermi level the density of states, per eV and atom and averaged over about 0.1 eV, is highest (1.12) at the lower end of that range. Within 1.5 eV of the Fermi level it is lowest (0.039) at −0.70 eV.", "The remaining notes are on the crystal's structure and ground state.", "The magnetic order is undecided, since the lowest states are too close to rank with confidence. DFT often gives a metal weak moments that the real one lacks, so this one's may not be real."]}, "run_times": {"this_property": ["Our DFT code, r²SCAN single point with density of states (18 atoms, 5×5×5 k-mesh, 9×9×9 k-mesh for the density of states, spin-polarised): 2.2 min on 16 vCPUs (AMD EPYC)."]}}